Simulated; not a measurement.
{"material": "Ni₃Si on ZnTe(001)", "family": "metallic compounds on III–V and II–VI semiconductors", "design": {"semiconductor": "ZnTe", "face": "(001)", "contact": "Ni3Si"}, "name": "Ni₃Si on ZnTe(001)", "semiconductor": "ZnTe", "semiconductor_face": "(001)", "contact": "Ni3Si", "contact_structure": "Cu₃Au type", "contact_space_group": "Pm-3m", "spin": "none, so any magnetic order is left out", "terminating_element": null, "segregated_element": null, "method": "Periodic cells of alternating semiconductor and contact, each with two interfaces and its own orientation of the contact, which takes the strain. The learned potential PET-MAD chose each cell's endings and arrangement. Our DFT code then relaxed all but the semiconductor's middle in r²SCAN (PAW, 480 eV). A barrier joins r²SCAN's Fermi level to the bulk's HSE06 band edges through the electrostatic potential in that middle, with spin–orbit coupling in the valence edge. It and the interface energy are means of the cell's two interfaces. The interface energy is against the bulk semiconductor and the strained contact, whose strain energy is the learned potential's, at the chemical potentials given, which are in the middle of any range that is left free, and against the pure element for any added atoms. That with no reservoir has each cell at the potentials that favour it least, of those that the two crystals allow. A relaxation has settled once its forces are under 0.12 eV/Å and the next step promises under 0.03 eV, or once they are under 0.35 eV/Å and two steps have gained under 0.03 eV.", "check_against_measurements": {"summary": "This method failed its comparison with measurements on such contacts. Against 47 published barriers of cleanly laid contacts on III–V crystals, nearly all pure metals and two on an antimony-covered face, it was 0.30 eV off (root mean square), and 0.19 eV too low on average. The difference between two contacts on one crystal was 0.22 eV off, which is worse than the 0.17 eV of predicting none, though the difference between two semiconductors under one metal did beat that. These compounds, the ordered alloys and interface energies are unchecked. So these values are this method's, and aren't known to be a real contact's.", "properties": {}}, "notes": ["every interface is clean and at 0 K; the search lets the outer 3 to 4 Å of each crystal mix, which for a reactive metal can take up most or all of the contact, as that may be only 11 Å thick", "the search is short and can miss the lowest arrangement, and the barriers have no image lowering or band bending", "the k-mesh is shifted to leave out the zone's centre, so states at a band's very edge aren't sampled; a negative barrier means that the Fermi level lies in the band, and its size is rough", "VASP supplied the band edges' small steps from the k-mesh to the true extrema, and the spin–orbit shift", "the comparison with measurements above has no II–VI crystal; in a separate one, electron barriers on ZnS, ZnTe and CdTe were nearly 0.4 eV too low"], "caution": "Some of these results are doubtful; see the notes after them.", "electron_barrier_eV": 1.41, "hole_barrier_eV": 0.55, "hse06_band_gap_eV": 1.96, "interface_energy_J_per_m2": 1.61, "interface_energy_with_no_reservoir_J_per_m2": 2.2, "values_are": "means over the cells", "cells_without_a_result": 0, "barrier_standard_error_eV": 0.14, "barrier_standard_error_is": "from the 0.14 eV by which such a contact's cells usually scatter", "chemical_potentials_against_the_elements_eV": {"Zn": -0.57, "Te": -0.57, "Ni": -0.29, "Si": -0.87}, "cells": [{"contact_face": "(100)", "contact_strains_percent": [-1.3, -1.3], "area_angstrom2": 93.5, "formula": "Ni110Si32Te45Zn40", "electron_barrier_eV": 1.41, "hole_barrier_eV": 0.55, "interface_energy_J_per_m2": 1.61, "k_mesh": [4, 4, 1], "largest_force_eV_per_angstrom": 0.045, "relaxation_settled": true, "thickest_mixed_layer_angstrom": 1.9, "contact_atoms": 142, "contact_atoms_over_3.6_angstrom_from_the_semiconductors": 95, "structure_from_the_learned_potential": {"lattice_angstrom": [[4.324, 8.647, 0.0], [-8.647, 4.324, 0.0], [2.247, -5.28, 41.586]], "species": ["Si", "Ni", "Ni", "Ni", "Si", "Ni", "Ni", "Ni", "Si", "Ni", "Ni", "Si", "Si", "Si", "Si", "Si", "Ni", "Ni", "Ni", "Ni", "Ni", "Ni", "Ni", "Ni", "Ni", "Ni", "Ni", "Ni", "Ni", "Ni", "Ni", "Te", "Te", "Te", "Zn", "Te", "Zn", "Zn", "Te", "Zn", "Zn", "Te", "Te", "Te", "Te", "Te", "Zn", "Zn", "Zn", "Zn", "Zn", "Te", "Te", "Te", "Te", "Te", "Zn", "Zn", "Zn", "Zn", "Zn", "Te", "Te", "Te", "Te", "Te", "Zn", "Zn", "Zn", "Zn", "Zn", "Te", "Te", "Te", "Te", "Te", "Zn", "Zn", "Zn", "Zn", "Zn", "Te", "Te", "Te", "Te", "Te", "Zn", "Zn", "Zn", "Zn", "Zn", "Te", "Te", "Te", "Te", "Te", "Zn", "Zn", "Zn", "Zn", "Zn", "Te", "Te", "Te", "Te", "Te", "Zn", "Zn", "Ni", "Te", "Zn", "Te", "Te", "Zn", "Te", "Te", "Zn", "Ni", "Ni", "Ni", "Ni", "Ni", "Ni", "Ni", "Ni", "Ni", "Ni", "Ni", "Ni", "Ni", "Ni", "Si", "Ni", "Si", "Si", "Ni", "Si", "Ni", "Si", "Ni", "Si", "Ni", "Ni", "Si", "Ni", "Ni", "Si", "Ni", "Ni", "Ni", "Ni", "Ni", "Ni", "Ni", "Ni", "Ni", "Ni", "Ni", "Ni", "Ni", "Ni", "Ni", "Ni", "Si", "Si", "Si", "Si", "Si", "Si", "Si", "Si", "Ni", "Ni", "Ni", "Ni", "Ni", "Ni", "Ni", "Ni", "Ni", "Ni", "Ni", "Ni", "Ni", "Ni", "Ni", "Ni", "Ni", "Ni", "Ni", "Ni", "Ni", "Ni", "Ni", "Ni", "Si", "Si", "Si", "Si", "Si", "Si", "Si", "Si", "Ni", "Ni", "Ni", "Ni", "Ni", "Ni", "Ni", "Ni", "Ni", "Ni", "Ni", "Ni", "Ni", "Ni", "Ni", "Ni", "Ni", "Ni", "Ni", "Ni", "Ni", "Ni", "Ni", "Ni"], "cartesian_positions_angstrom": [[-2.265, 1.822, -16.336], [-0.041, 0.881, -16.296], [-3.29, 10.562, -16.275], [-1.087, 3.925, -16.293], [1.081, 2.945, -16.281], [-2.174, 7.289, -16.261], [2.007, 5.107, -16.254], [-5.43, 6.121, -16.231], [-4.356, 8.367, -16.235], [0.962, 8.279, -16.232], [-4.358, 2.959, -16.224], [-3.251, 5.06, -16.201], [-1.166, 9.428, -16.189], [3.128, 7.317, -16.199], [-6.534, 4.066, -16.165], [-0.092, 6.13, -16.183], [-5.009, 10.022, -14.629], [-3.915, 12.27, -14.596], [2.62, 9.064, -14.594], [-5.925, 7.86, -14.574], [-3.725, 6.77, -14.548], [-1.686, 5.522, -14.558], [-2.782, 8.942, -14.529], [0.384, 9.85, -14.515], [-1.717, 11.116, -14.5], [-2.479, 3.201, -14.497], [-7.139, 5.772, -14.486], [-4.775, 4.558, -14.442], [1.477, 6.657, -14.433], [0.425, 4.25, -14.39], [-0.684, 7.735, -14.369], [-0.519, 2.143, -13.203], [-3.578, 10.656, -12.79], [-5.301, 6.31, -12.731], [1.234, 8.41, -12.713], [-4.266, 2.793, -12.681], [2.379, 4.951, -12.623], [-2.498, 7.578, -12.579], [-0.211, 5.963, -12.537], [-1.851, 2.302, -10.809], [-1.949, 10.895, -10.619], [2.153, 8.512, -10.1], [-6.455, 8.66, -10.039], [-2.126, 8.439, -9.981], [-2.196, 4.593, -9.847], [-6.492, 4.593, -9.81], [0.048, 4.369, -8.488], [-4.373, 8.634, -8.496], [0.086, 8.574, -8.428], [-8.615, 4.304, -8.348], [-4.328, 4.338, -8.303], [-0.003, 10.753, -6.894], [-4.32, 6.535, -6.849], [-4.327, 10.774, -6.893], [-0.017, 2.198, -6.901], [0.021, 6.471, -6.86], [2.162, 6.486, -5.35], [-2.162, 2.162, -5.35], [-2.162, 6.486, -5.35], [-2.162, 10.809, -5.35], [-6.486, 6.486, -5.35], [2.162, 8.647, -3.822], [-2.162, 4.324, -3.822], [-2.162, 8.647, -3.822], [-6.486, 4.324, -3.822], [-6.486, 8.647, -3.822], [-4.324, 8.647, -2.293], [0.0, 0.0, -2.293], [0.0, 4.324, -2.293], [0.0, 8.647, -2.293], [-4.324, 4.324, -2.293], [-4.324, 10.809, -0.764], [0.0, 2.162, -0.764], [0.0, 6.486, -0.764], [0.0, 10.809, -0.764], [-4.324, 6.486, -0.764], [-2.162, 6.486, 0.764], [-2.162, 10.809, 0.764], [-6.486, 6.486, 0.764], [2.162, 6.486, 0.764], [-2.162, 2.162, 0.764], [-2.162, 8.647, 2.293], [-6.486, 4.324, 2.293], [-6.486, 8.647, 2.293], [2.162, 8.647, 2.293], [-2.162, 4.324, 2.293], [0.0, 4.324, 3.822], [0.0, 8.647, 3.822], [-4.324, 4.324, 3.822], [-4.324, 8.647, 3.822], [-8.647, 4.324, 3.822], [0.0, 6.486, 5.35], [0.0, 10.809, 5.35], [-4.324, 6.486, 5.35], [-4.324, 10.809, 5.35], [0.0, 2.162, 5.35], [-6.476, 6.473, 6.851], [2.164, 6.515, 6.795], [-2.187, 2.132, 6.882], [-2.2, 6.573, 6.972], [-2.148, 10.774, 6.96], [2.047, 8.587, 8.327], [-6.15, 4.361, 8.371], [-6.296, 8.68, 8.338], [-2.062, 8.647, 8.545], [-2.454, 4.321, 8.566], [-8.545, 4.375, 9.097], [-0.05, 4.513, 9.209], [1.621, 3.903, 10.812], [-4.889, 7.052, 11.128], [-3.656, 4.24, 11.115], [-3.791, 11.267, 11.197], [0.005, 2.011, 11.164], [-2.171, 8.525, 11.218], [0.874, 9.705, 11.323], [0.542, 5.938, 11.776], [-5.996, 3.639, 12.582], [-6.833, 6.63, 12.93], [-8.189, 4.584, 12.966], [-1.644, 1.623, 13.011], [-0.173, 3.834, 13.02], [-4.655, 5.548, 13.034], [1.506, 7.881, 13.07], [-1.431, 6.831, 13.084], [-3.886, 2.713, 13.067], [-3.704, 7.888, 13.079], [-6.171, 8.978, 13.082], [-0.635, 9.088, 13.118], [-2.748, 10.088, 13.118], [-2.46, 4.634, 13.224], [-5.02, 11.084, 13.264], [3.215, 8.5, 14.731], [0.06, 1.974, 14.726], [-3.136, 6.273, 14.752], [-4.361, 9.502, 14.774], [-5.35, 7.325, 14.771], [-6.447, 5.225, 14.772], [1.12, 9.621, 14.78], [-2.072, 3.086, 14.806], [-3.161, 11.78, 14.794], [-1.078, 10.641, 14.821], [-2.179, 8.457, 14.834], [-0.851, 5.272, 14.849], [-0.005, 7.483, 14.85], [1.991, 6.271, 14.852], [-4.334, 4.134, 14.883], [1.17, 4.065, 14.883], [-4.814, 5.765, 16.576], [-3.737, 2.535, 16.578], [-0.486, 3.592, 16.561], [-8.092, 4.686, 16.539], [-2.712, 10.1, 16.542], [-1.585, 6.853, 16.575], [1.635, 7.954, 16.554], [-5.911, 8.999, 16.558], [-6.98, 6.817, 16.552], [-5.925, 3.604, 16.6], [-2.639, 4.692, 16.53], [-1.58, 1.449, 16.537], [-4.863, 11.18, 16.477], [-3.764, 7.916, 16.571], [-0.523, 9.045, 16.553], [0.574, 5.769, 16.692], [-6.452, 5.216, 18.32], [-1.056, 10.644, 18.319], [-2.124, 3.06, 18.318], [3.273, 8.478, 18.303], [-4.293, 9.548, 18.309], [-3.21, 6.311, 18.322], [0.032, 7.398, 18.334], [1.117, 4.142, 18.336], [-5.387, 7.38, 18.324], [-4.269, 4.155, 18.322], [-1.082, 5.205, 18.337], [0.038, 1.982, 18.315], [-3.252, 11.705, 18.306], [-2.128, 8.484, 18.313], [1.112, 9.551, 18.317], [2.237, 6.331, 18.322], [-4.836, 5.766, 20.083], [-3.751, 2.525, 20.07], [-0.511, 3.604, 20.086], [-8.079, 4.689, 20.065], [-2.674, 10.094, 20.07], [-1.59, 6.849, 20.069], [1.652, 7.932, 20.081], [-5.916, 9.012, 20.068], [-7.0, 6.847, 20.086], [-5.916, 3.605, 20.059], [-2.674, 4.686, 20.094], [-1.59, 1.444, 20.066], [-4.836, 11.174, 20.088], [-3.755, 7.929, 20.062], [-0.508, 9.013, 20.079], [0.571, 5.768, 20.061], [-6.457, 5.228, 21.823], [-1.042, 10.629, 21.82], [-2.125, 3.073, 21.846], [3.273, 8.469, 21.833], [-4.296, 9.548, 21.822], [-3.215, 6.304, 21.836], [0.038, 7.392, 21.835], [1.102, 4.146, 21.832], [-5.371, 7.403, 21.825], [-4.285, 4.133, 21.833], [-1.051, 5.236, 21.841], [0.014, 1.974, 21.834], [-3.218, 11.725, 21.813], [-2.137, 8.453, 21.817], [1.13, 9.566, 21.834], [2.184, 6.293, 21.831], [-4.857, 5.762, 23.567], [-3.729, 2.527, 23.617], [-0.517, 3.621, 23.592], [-8.071, 4.676, 23.595], [-2.671, 10.082, 23.519], [-1.594, 6.868, 23.585], [1.666, 7.926, 23.581], [-5.942, 8.998, 23.604], [-7.006, 6.843, 23.556], [-5.918, 3.592, 23.548], [-2.69, 4.71, 23.619], [-1.577, 1.438, 23.616], [-4.836, 11.164, 23.572], [-3.766, 7.914, 23.6], [-0.488, 9.014, 23.564], [0.572, 5.787, 23.601]]}, "structure_relaxed_in_r2scan": {"lattice_angstrom": [[4.324, 8.647, 0.0], [-8.647, 4.324, 0.0], [2.246, -5.29, 41.594]], "species": ["Si", "Ni", "Ni", "Ni", "Si", "Ni", "Ni", "Ni", "Si", "Ni", "Ni", "Si", "Si", "Si", "Si", "Si", "Ni", "Ni", "Ni", "Ni", "Ni", "Ni", "Ni", "Ni", "Ni", "Ni", "Ni", "Ni", "Ni", "Ni", "Ni", "Te", "Te", "Te", "Zn", "Te", "Zn", "Zn", "Te", "Zn", "Zn", "Te", "Te", "Te", "Te", "Te", "Zn", "Zn", "Zn", "Zn", "Zn", "Te", "Te", "Te", "Te", "Te", "Zn", "Zn", "Zn", "Zn", "Zn", "Te", "Te", "Te", "Te", "Te", "Zn", "Zn", "Zn", "Zn", "Zn", "Te", "Te", "Te", "Te", "Te", "Zn", "Zn", "Zn", "Zn", "Zn", "Te", "Te", "Te", "Te", "Te", "Zn", "Zn", "Zn", "Zn", "Zn", "Te", "Te", "Te", "Te", "Te", "Zn", "Zn", "Zn", "Zn", "Zn", "Te", "Te", "Te", "Te", "Te", "Zn", "Zn", "Ni", "Te", "Zn", "Te", "Te", "Zn", "Te", "Te", "Zn", "Ni", "Ni", "Ni", "Ni", "Ni", "Ni", "Ni", "Ni", "Ni", "Ni", "Ni", "Ni", "Ni", "Ni", "Si", "Ni", "Si", "Si", "Ni", "Si", "Ni", "Si", "Ni", "Si", "Ni", "Ni", "Si", "Ni", "Ni", "Si", "Ni", "Ni", "Ni", "Ni", "Ni", "Ni", "Ni", "Ni", "Ni", "Ni", "Ni", "Ni", "Ni", "Ni", "Ni", "Ni", "Si", "Si", "Si", "Si", "Si", "Si", "Si", "Si", "Ni", "Ni", "Ni", "Ni", "Ni", "Ni", "Ni", "Ni", "Ni", "Ni", "Ni", "Ni", "Ni", "Ni", "Ni", "Ni", "Ni", "Ni", "Ni", "Ni", "Ni", "Ni", "Ni", "Ni", "Si", "Si", "Si", "Si", "Si", "Si", "Si", "Si", "Ni", "Ni", "Ni", "Ni", "Ni", "Ni", "Ni", "Ni", "Ni", "Ni", "Ni", "Ni", "Ni", "Ni", "Ni", "Ni", "Ni", "Ni", "Ni", "Ni", "Ni", "Ni", "Ni", "Ni"], "cartesian_positions_angstrom": [[-2.262, 1.831, -16.35], [-0.031, 0.879, -16.293], [-3.29, 10.58, -16.273], [-1.086, 3.944, -16.293], [1.082, 2.951, -16.281], [-2.181, 7.314, -16.269], [1.997, 5.118, -16.251], [-5.412, 6.126, -16.231], [-4.359, 8.392, -16.247], [0.964, 8.284, -16.239], [-4.352, 2.961, -16.221], [-3.236, 5.075, -16.213], [-1.169, 9.435, -16.203], [3.122, 7.312, -16.204], [-6.533, 4.071, -16.185], [-0.102, 6.146, -16.193], [-5.013, 10.034, -14.614], [-3.919, 12.278, -14.593], [2.589, 9.061, -14.601], [-5.926, 7.867, -14.59], [-3.718, 6.794, -14.541], [-1.69, 5.525, -14.563], [-2.784, 8.971, -14.531], [0.369, 9.851, -14.514], [-1.714, 11.147, -14.484], [-2.476, 3.191, -14.484], [-7.097, 5.752, -14.492], [-4.742, 4.567, -14.446], [1.462, 6.659, -14.42], [0.436, 4.268, -14.385], [-0.698, 7.727, -14.378], [-0.49, 2.112, -13.248], [-3.556, 10.673, -12.804], [-5.31, 6.306, -12.763], [1.227, 8.397, -12.711], [-4.252, 2.808, -12.713], [2.361, 4.959, -12.642], [-2.462, 7.626, -12.591], [-0.236, 5.942, -12.519], [-1.77, 2.272, -10.796], [-1.991, 10.865, -10.541], [2.152, 8.491, -10.119], [-6.477, 8.633, -10.057], [-2.143, 8.404, -9.972], [-2.209, 4.558, -9.849], [-6.483, 4.592, -9.819], [0.034, 4.377, -8.486], [-4.4, 8.627, -8.496], [0.096, 8.577, -8.437], [-8.587, 4.302, -8.328], [-4.332, 4.316, -8.298], [-0.006, 10.744, -6.891], [-4.322, 6.525, -6.848], [-4.332, 10.765, -6.892], [-0.017, 2.201, -6.899], [0.023, 6.474, -6.861], [2.162, 6.486, -5.35], [-2.162, 2.162, -5.35], [-2.162, 6.486, -5.35], [-2.162, 10.809, -5.35], [-6.486, 6.486, -5.35], [2.162, 8.647, -3.822], [-2.162, 4.324, -3.822], [-2.162, 8.647, -3.822], [-6.486, 4.324, -3.822], [-6.486, 8.647, -3.822], [-4.324, 8.647, -2.293], [0.0, 0.0, -2.293], [0.0, 4.324, -2.293], [0.0, 8.647, -2.293], [-4.324, 4.324, -2.293], [-4.324, 10.809, -0.764], [0.0, 2.162, -0.764], [0.0, 6.486, -0.764], [0.0, 10.809, -0.764], [-4.324, 6.486, -0.764], [-2.162, 6.486, 0.764], [-2.162, 10.809, 0.764], [-6.486, 6.486, 0.764], [2.162, 6.486, 0.764], [-2.162, 2.162, 0.764], [-2.162, 8.647, 2.293], [-6.486, 4.324, 2.293], [-6.486, 8.647, 2.293], [2.162, 8.647, 2.293], [-2.162, 4.324, 2.293], [0.0, 4.324, 3.822], [0.0, 8.647, 3.822], [-4.324, 4.324, 3.822], [-4.324, 8.647, 3.822], [-8.647, 4.324, 3.822], [0.0, 6.486, 5.35], [0.0, 10.809, 5.35], [-4.324, 6.486, 5.35], [-4.324, 10.809, 5.35], [0.0, 2.162, 5.35], [-6.477, 6.467, 6.846], [2.161, 6.521, 6.783], [-2.184, 2.118, 6.872], [-2.203, 6.593, 6.976], [-2.155, 10.79, 6.969], [2.031, 8.591, 8.327], [-6.156, 4.369, 8.384], [-6.292, 8.683, 8.311], [-2.042, 8.655, 8.575], [-2.474, 4.333, 8.56], [-8.557, 4.406, 9.069], [-0.06, 4.446, 9.141], [1.588, 3.936, 10.76], [-4.928, 7.07, 11.174], [-3.568, 4.274, 11.127], [-3.745, 11.286, 11.224], [-0.019, 2.06, 11.195], [-2.162, 8.499, 11.222], [0.894, 9.692, 11.342], [0.589, 5.933, 11.856], [-6.008, 3.663, 12.662], [-6.841, 6.618, 12.94], [-8.234, 4.587, 12.934], [-1.653, 1.635, 13.024], [-0.175, 3.824, 13.021], [-4.636, 5.547, 13.03], [1.54, 7.923, 13.078], [-1.427, 6.834, 13.082], [-3.888, 2.712, 13.044], [-3.671, 7.876, 13.081], [-6.139, 8.947, 13.059], [-0.624, 9.082, 13.128], [-2.738, 10.076, 13.116], [-2.454, 4.623, 13.248], [-5.004, 11.079, 13.268], [3.218, 8.496, 14.745], [0.066, 1.965, 14.726], [-3.133, 6.257, 14.766], [-4.352, 9.497, 14.78], [-5.341, 7.323, 14.756], [-6.442, 5.234, 14.792], [1.116, 9.64, 14.782], [-2.07, 3.095, 14.826], [-3.156, 11.796, 14.777], [-1.084, 10.633, 14.836], [-2.168, 8.453, 14.84], [-0.84, 5.275, 14.852], [0.002, 7.481, 14.849], [1.996, 6.262, 14.832], [-4.354, 4.109, 14.874], [1.178, 4.06, 14.873], [-4.812, 5.759, 16.566], [-3.732, 2.535, 16.584], [-0.484, 3.586, 16.554], [-8.091, 4.681, 16.54], [-2.718, 10.097, 16.536], [-1.58, 6.852, 16.574], [1.637, 7.949, 16.541], [-5.906, 8.994, 16.547], [-6.978, 6.816, 16.543], [-5.927, 3.597, 16.61], [-2.64, 4.69, 16.526], [-1.576, 1.444, 16.532], [-4.864, 11.177, 16.468], [-3.762, 7.909, 16.564], [-0.521, 9.046, 16.553], [0.584, 5.766, 16.687], [-6.451, 5.213, 18.321], [-1.058, 10.641, 18.321], [-2.123, 3.056, 18.326], [3.271, 8.476, 18.307], [-4.294, 9.542, 18.312], [-3.209, 6.313, 18.324], [0.034, 7.393, 18.335], [1.119, 4.144, 18.337], [-5.39, 7.377, 18.32], [-4.266, 4.158, 18.32], [-1.08, 5.204, 18.331], [0.044, 1.982, 18.311], [-3.256, 11.7, 18.309], [-2.126, 8.486, 18.308], [1.115, 9.544, 18.315], [2.246, 6.33, 18.319], [-4.835, 5.764, 20.084], [-3.75, 2.523, 20.068], [-0.508, 3.603, 20.083], [-8.075, 4.687, 20.068], [-2.671, 10.093, 20.07], [-1.588, 6.848, 20.067], [1.653, 7.928, 20.082], [-5.915, 9.011, 20.069], [-6.998, 6.845, 20.088], [-5.914, 3.604, 20.061], [-2.672, 4.686, 20.095], [-1.587, 1.442, 20.063], [-4.833, 11.174, 20.093], [-3.753, 7.927, 20.056], [-0.506, 9.011, 20.078], [0.574, 5.768, 20.058], [-6.456, 5.227, 21.823], [-1.043, 10.626, 21.826], [-2.126, 3.073, 21.842], [3.273, 8.468, 21.836], [-4.294, 9.546, 21.824], [-3.216, 6.303, 21.84], [0.037, 7.393, 21.847], [1.103, 4.144, 21.838], [-5.366, 7.404, 21.826], [-4.282, 4.13, 21.837], [-1.046, 5.237, 21.835], [0.012, 1.975, 21.834], [-3.215, 11.723, 21.819], [-2.138, 8.455, 21.814], [1.132, 9.568, 21.832], [2.184, 6.293, 21.832], [-4.862, 5.76, 23.575], [-3.722, 2.528, 23.625], [-0.525, 3.625, 23.585], [-8.069, 4.68, 23.599], [-2.671, 10.076, 23.535], [-1.59, 6.869, 23.582], [1.671, 7.922, 23.589], [-5.934, 8.998, 23.604], [-7.008, 6.846, 23.561], [-5.916, 3.588, 23.554], [-2.692, 4.715, 23.626], [-1.576, 1.439, 23.619], [-4.832, 11.164, 23.577], [-3.761, 7.911, 23.606], [-0.482, 9.016, 23.572], [0.576, 5.784, 23.611]]}}], "notes_on_the_results": {"notes": ["in cell 1 the two interfaces together are rich in the semiconductor's anions, as the search could choose among a face's endings and add atoms; a real contact with fewer to draw on could have another barrier", "in its cell the two crystals have mixed, so the interface isn't abrupt: the barrier there is that of the mixed layer found, and not of the contact's own crystal and face, and the interface energy includes the heat of that reaction, as far as this thin cell and short search let it go", "the search could add or remove atoms at the chemical potentials given, as if from a reservoir, and the interface energy includes what that gained; had the two crystals been their only source, with pure elements left over, the same cells would give 2.20 J/m², or less if those elements reacted in turn", "the calculated gap is 0.2 to 0.4 eV narrower than the measured one"]}, "run_times": ["structure search with the learned potential PET-MAD, 3 runs (191 to 227 atoms): 1,462 to 1,814 s each on 16 vCPUs (AMD EPYC).", "r²SCAN relaxation in our DFT code (227 atoms): 267 s on 60 vCPUs (Intel Xeon).", "r²SCAN single point in our DFT code (227 atoms): 3,383 s on 60 vCPUs (Intel Xeon)."]}